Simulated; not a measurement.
{"formula": "MnV2O5", "space_group": "Cmcm", "property": "refractive index and optical absorption", "method": {"name": "r²SCAN+U by independent particles, moved to HSE06's gap, without excitons, local fields, phonons or spin–orbit coupling", "program": "dft", "known_error": "We have no test on magnets, and in our tests on 54 other crystals with direct gaps over 1.2 eV, it missed the refractive index measured below the gap by 3% on average."}, "notes": ["HSE06 can hold up moments and open a false gap in a compound that is really a metal, as many with one d electron or a mixed valence are.", "The onsets share the error of HSE06's gap. In our tests on 44 magnetic insulators of 3d metals, HSE06 missed the measured gap, mostly an edge of absorption, by 0.7 eV on average, and was usually too wide.", "The remaining notes are on the crystal's structure and ground state.", "In our tests on oxides, the gap in r²SCAN with a U missed measured ones by 0.5 eV on average, and was about as often too wide as too narrow.", "r²SCAN+U can choose the wrong magnetic order, or give one to a crystal that really has none."], "caution": "Some of these results are doubtful; see the notes after them.", "values": {"refractive_index_at_long_wavelengths": 2.43, "electronic_permittivity": 5.91, "refractive_index_at_589_nm": 2.88, "refractive_index_at_589_nm_by_polarisation": {"along a": 2.25, "along b": 3.3, "along c": 3.0}, "birefringence_at_long_wavelengths": 0.62, "birefringence_at_589_nm": 1.047, "abbe_number": null, "onset_of_direct_absorption_at_1_per_μm_eV": 2.13, "onset_above_band_gap_eV": 0.03, "onset_of_direct_absorption_at_10_per_μm_eV": 2.44, "direct_absorption_at_589_nm_per_μm": 0, "efficiency_of_an_ideal_solar_cell_0.5_μm_thick_by_direct_absorption_percent": 19.6}, "structure": {"cell": {"a": 3.771, "b": 9.567, "c": 10.141}, "sites": [["Mn", "4c", 0, 0.1856, 0.25], ["V", "8f", 0, 0.1395, 0.5698], ["O", "4c", 0, 0.7813, 0.25], ["O", "8f", 0, 0.0354, 0.1117], ["O", "8f", 0, 0.3055, 0.0594]], "relaxed_in": "r²SCAN+U (U = 1.7 eV on Mn and 1 eV on V)", "starting_structure": "a calculated one from the Alexandria database"}, "ground_state": {"method": "r²SCAN+U", "program": "dft", "energy_above_hull_meV_per_atom": 24, "magnetic_order": "antiferromagnetic"}, "notes_on_the_results": {"notes": ["Every transition is moved up by 1.07 eV, which makes the least direct gap 2.12 eV, as in HSE06. The band gap in HSE06 is 2.10 eV, and without phonons nothing is absorbed between the two.", "The transition across r²SCAN+U's least direct gap is weak: its Kane energy 2|p|²/m is 0.07 eV, as a mean over polarisations (0.00 along a, 0.00 along b and 0.22 along c). The first transition at that point whose mean Kane energy is 1 eV or more lies 2.89 eV higher.", "Some polarisation reaches 1 per μm at 2.12 eV, and at 2.35 eV all of them do, a spread of 0.22 eV. By axis, it is first reached at 2.32 eV along a, 2.27 eV along b and 2.12 eV along c.", "Up to 9 eV, the mean ε₂, smoothed, has 5 peaks, of which the lowest in energy and the most prominent are 6.2 at 2.9 eV, 4.4 at 4.9 eV, 4.9 at 6.1 eV and 5.7 at 8.2 eV.", "The mean index rises by 0.4462 from 656 to 486 nm, for an Abbe number of 4.2, which doesn't count, since the crystal absorbs at or near those wavelengths.", "Sunlight (AM1.5G) offers 12.4 mA/cm² above the band gap of 2.10 eV, of which a film 500 nm thick on a mirror, with no reflection at its front, absorbs 11.8. With only the radiative loss of a perfect absorber with that gap, a film's efficiency would be 19.6%. That is as uncertain as the absorption near the edge.", "The shift exceeds the gap that it corrects, so the strength of the absorption near the edge is uncertain. Where that absorption is strong, the index is uncertain too, even at long wavelengths. In a magnet one shift for all transitions is crude, and those within an ion's own shell, which colour many such crystals, are missing. Its magnetic order, with its orbitals, has less symmetry than the given structure, and so adds to any difference between polarisations. Domains, or warmth, would average that part out.", "The order of its spins splits polarisations that the given structure makes alike, so the spread of the onsets is unsure, and the birefringence may owe something to that order."]}, "run_times": {"this_property": ["HSE06 single point with band energies (32 atoms, 24 k-points, bands at 5 k-points, spin-polarised): 2.0 min on 16 vCPUs (AMD EPYC).", "r²SCAN+U single point with independent-particle optics, 2 runs (32 atoms, 108 k-points, spin-polarised): 95 s (1 k-point for the optics, 100 empty bands) and 54 min (145 empty bands) on 16 vCPUs (AMD EPYC).", "Together these used 15 vCPU-hours."]}}